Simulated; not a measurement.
{"formula": "K3O(NO2)", "space_group": "I4cm", "property": "spontaneous polarisation and its reversal", "method": {"name": "r²SCAN, with a search for a non-polar structure from which the Berry phase could be followed, at 0 K", "program": "The DFT code, with our own scripts for that search", "known_error": "In our tests on eight crystals a second program repeated the reference's energy within about 4 meV per atom, but those references all had sound paths to their crystals, and lay less than 200 meV per atom above them."}, "notes": ["The reference was relaxed with its symmetry held, and is given with its own axes, origin and order of sites.", "The search went on to far references, which take a large shear, or a shift of over 1.2 Å for some atom or 0.56 Å as a root mean square.", "References were sought only in the crystal's primitive cell. An antipolar order that needs a larger cell wasn't tried, and could lie far lower, even below the crystal."], "caution": "Some of these results are doubtful; see the notes after them.", "values": {"spontaneous_polarisation_μC_per_cm2": null, "switching_barrier_upper_bound_meV_per_atom": null, "polar_well_depth_upper_bound_meV_per_atom": null, "ideal_switching_field_upper_bound_MV_per_cm": null, "reference_energy_above_the_crystal_meV_per_atom": 761, "reference_structure": {"space_group": "I4/mcm", "cell": {"a": 7.369, "c": 10.414}, "sites": [["K", "4c", 0, 0, 0], ["K", "8e", 0.25, 0.25, 0.25], ["N", "4d", 0, 0.5, 0], ["O", "4a", 0, 0, 0.25], ["O", "8h", 0.1247, 0.6247, 0]]}}, "structure": {"cell": {"a": 7.157, "c": 10.37}, "sites": [["K", "4a", 0, 0, 0], ["K", "8c", 0.1868, 0.6868, 0.2603], ["N", "4b", 0.5, 0, 0.0314], ["O", "4a", 0, 0, 0.2462], ["O", "8c", 0.1054, 0.6054, 0.9657]], "relaxed_in": "r²SCAN", "starting_structure": "a measured one from the Crystallography Open Database"}, "ground_state": {"method": "r²SCAN", "program": "dft", "energy_above_hull_meV_per_atom": 22, "magnetic_order": "none"}, "notes_on_the_results": {"notes": ["Those differ slightly, which adds to the error of any difference between the runs, and can by itself fail a check.", "No polarisation or barrier is given. The reference is a non-polar structure halfway to the reversed crystal, but it has no gap, or one under 0.15 eV, in r²SCAN (whose gaps are usually too narrow). Each atom is taken straight to a nearby place of its kind in the reversed copy, so routes on which a group turns far, and most on which layers slide, aren't tried.", "The reference lies so high that it says little of how firmly the crystal is polar, and no depth is given for the polar well.", "A far one, in space group C2/c, lies 1029 meV per atom above the crystal. It gives no polarisation, since on the way to it the gap closes, or falls under 0.15 eV, in r²SCAN (whose gaps are usually too narrow).", "The remaining notes are on the crystal's structure and ground state.", "In r²SCAN, a gap as narrow as this crystal's is often half the real one, or less."]}, "run_times": {"this_property": ["r²SCAN relaxation (14 atoms, 75 k-points, 7 steps): 12 s on 4 vCPUs (AMD EPYC).", "r²SCAN relaxation, 3 runs (14 atoms): from 6 s (5×5×5 k-mesh, 3 steps) to 8 s (72 k-points, 11 steps) on 16 vCPUs, summing to 20 s.", "r²SCAN single point (14 atoms, 7×7×7 k-mesh): 31 s on 4 vCPUs (Intel Xeon).", "r²SCAN single point (14 atoms, 192 k-points): 5 s on 16 vCPUs (AMD EPYC).", "r²SCAN single point with band energies (14 atoms, 96 k-points, bands at 150 k-points): 10 s on 16 vCPUs (Intel Xeon).", "r²SCAN single point with band energies (14 atoms, 96 k-points, bands at 14 k-points): 24 s on 4 vCPUs (Intel Xeon).", "r²SCAN single point with Berry-phase polarisation, 6 runs (14 atoms, 6×6×6 k-mesh): 7 to 16 s each on 16 vCPUs, summing to 74 s.", "r²SCAN single point with Berry-phase polarisation (14 atoms, 6×6×6 k-mesh): 43 s on 16 vCPUs (Intel Xeon).", "r²SCAN single point with Berry-phase polarisation, stopped by an error, 2 runs (14 atoms, 6×6×6 k-mesh): 24 to 25 s each on 16 vCPUs (Intel Xeon).", "Together these used 58 vCPU-minutes."]}}